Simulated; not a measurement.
{"material": "amorphous Ge₅S₇₁Se₂₄", "nominal_atomic_percent": {"Ge": 5.0, "S": 71.0, "Se": 24.0}, "how_its_cells_were_made": "A learned potential (a NEP) cooled 6 melts of about 100 atoms (starting temperature 1200 K) at 0.7 K/ps, under 0.3 GPa, and another, PET-MAD, annealed them. VASP, in r²SCAN+rVV10 without spin, then relaxed each glass's atoms and volume at 0 K. The melts were cooled under a load, which was chosen to bring six trial glasses near their measured densities. So fast a quench leaves more disorder than a real glass has, and the composition may really crystallise or unmix.", "cell": "Number 1 of 6. One cell's values scatter about the glass's.", "atoms_in_the_cell": {"Ge": 5, "S": 71, "Se": 24}, "structure": {"method": "A learned potential's quench, last relaxed in r²SCAN+rVV10 by our DFT code.", "cubic_cell_side_angstrom": 14.176, "positions_angstrom": {"Ge": [[13.34, 0.24, 5.84], [11.53, 10.42, 1.62], [7.65, 13.37, 5.78], [8.02, 0.11, 2.59], [1.68, 5.08, 0.19]], "S": [[9.42, 5.6, 8.01], [2.89, 9.66, 11.57], [2.66, 0.52, 13.6], [14.05, 4.16, 4.85], [5.03, 7.38, 1.02], [14.11, 12.06, 0.42], [13.87, 2.62, 13.82], [3.24, 11.5, 4.64], [2.34, 3.84, 1.95], [12.68, 9.23, 0.08], [5.13, 11.18, 2.15], [3.05, 11.48, 1.49], [8.0, 2.7, 11.22], [2.04, 10.79, 3.11], [14.0, 0.75, 7.93], [5.24, 2.18, 0.99], [3.08, 5.83, 5.12], [2.89, 3.32, 7.29], [14.0, 3.39, 11.93], [11.22, 5.38, 13.58], [7.9, 9.85, 5.84], [5.92, 13.71, 8.31], [12.84, 12.21, 2.05], [10.59, 0.22, 9.99], [4.55, 6.63, 12.0], [4.83, 10.32, 3.95], [4.78, 4.13, 9.92], [5.86, 5.69, 10.78], [3.06, 7.76, 5.8], [3.9, 13.39, 12.43], [12.65, 6.65, 10.37], [12.05, 3.78, 8.55], [13.05, 5.92, 4.98], [13.15, 13.96, 11.64], [3.67, 8.97, 9.8], [13.94, 7.12, 3.45], [6.5, 7.64, 7.76], [12.18, 12.27, 12.12], [4.18, 4.72, 6.5], [8.29, 12.46, 3.85], [10.76, 8.66, 7.97], [9.02, 0.11, 13.63], [7.36, 12.48, 9.04], [3.17, 7.46, 1.96], [7.76, 8.85, 4.07], [8.28, 9.31, 0.87], [7.73, 7.98, 9.47], [9.87, 4.47, 2.39], [10.89, 4.56, 7.04], [2.85, 13.04, 10.77], [5.56, 12.84, 6.45], [12.91, 11.96, 8.17], [2.5, 7.4, 9.15], [10.01, 1.08, 2.24], [11.84, 1.73, 5.09], [9.08, 9.41, 8.95], [0.92, 13.94, 4.54], [13.75, 4.35, 0.77], [1.82, 7.32, 0.44], [3.43, 1.58, 6.34], [0.48, 12.99, 8.26], [0.38, 10.07, 0.47], [12.94, 2.81, 3.72], [9.49, 5.69, 12.54], [7.28, 13.78, 0.5], [8.71, 7.04, 4.53], [6.18, 9.47, 6.96], [6.6, 1.47, 3.66], [7.36, 5.56, 4.34], [7.79, 4.32, 8.01], [9.49, 1.87, 0.4]], "Se": [[11.16, 9.4, 3.74], [12.35, 12.22, 5.99], [6.35, 1.3, 11.52], [4.48, 3.8, 2.37], [7.77, 1.54, 5.55], [10.23, 12.42, 10.84], [11.45, 1.27, 11.74], [7.71, 4.88, 2.21], [3.85, 0.49, 1.25], [4.91, 5.54, 13.99], [9.65, 7.84, 12.01], [13.64, 5.24, 8.96], [8.48, 2.51, 9.06], [12.49, 8.6, 9.38], [9.47, 11.18, 0.74], [9.08, 12.79, 7.6], [1.45, 8.04, 7.31], [13.44, 9.05, 4.3], [7.77, 8.82, 12.96], [1.78, 4.54, 12.03], [4.41, 2.75, 11.56], [1.47, 11.3, 11.19], [10.88, 6.18, 1.46], [2.27, 1.51, 4.45]]}}, "density": {"method": "The volume that VASP's r²SCAN+rVV10 gave after the learned potential's quench.", "known_error": "It was about 4% under the measured density in 32 chalcogenide glasses and films.", "g_per_cm3": 2.64}, "thermal_conductivity": {"method": "Calculated by the harmonic theory of Allen and Feldman, in r²SCAN+rVV10 without spin, by our plane-wave PAW DFT code. That relaxed the cell's atoms again at its volume, to 0.003 eV/Å, and found its force constants by perturbation theory, at 300 eV and Γ. They were interpolated to 4×4×4 wavevectors, with the long-ranged forces of the Born charges. A mode's diffusivity sums its couplings to the others by the heat flux, and we gave that sum's delta function a Gaussian's standard deviation of 0.58 meV, which is four spacings of the lower half of the modes. The modes have Bose–Einstein statistics, and the structure is frozen at every temperature. Anharmonicity, the long free paths of sound waves, any electrons' heat and a film's interfaces are left out.", "known_error": "It usually reads low, and it failed its check on changes. For about 35 chalcogenide glasses and films at room temperature, it gave a median of about 0.75 of the measured value, and 0.6 to 1.15 for eight in ten. Most bulk selenides read about 0.7, as did Ge₂Sb₂Te₅, the best-measured film, while one laboratory's films and two Te-rich glasses mostly read high. It followed the changes among bulk Ge–Ga–Se glasses, but among like tellurides it did worse than assuming none. Other temperatures are unchecked, and many such glasses soften or crystallise below 600 K.", "at_300_k_w_per_m_k": 0.13, "along_x_y_and_z_at_300_k_w_per_m_k": [0.118, 0.138, 0.134], "by_temperature_w_per_m_k": {"100 K": 0.119, "150 K": 0.125, "200 K": 0.127, "250 K": 0.129, "300 K": 0.13, "400 K": 0.131, "500 K": 0.131, "600 K": 0.131}}, "dielectric_response": {"method": "Perturbation theory in r²SCAN+rVV10 by our DFT code, on one shifted k-point, with the ions' part from the harmonic modes at Γ. One soft mode can dominate that part in a cell.", "known_error": "These weren't checked against measurements, and defect levels in a quenched cell's gap can inflate them. In 99 chalcogenide cells the electronic constant was a median 6% above that of a method in VASP, and the static one 9%.", "electronic_dielectric_constant": 4.89, "static_dielectric_constant": 5.44, "mean_born_charges_e": {"Ge": 2.07, "S": -0.15, "Se": 0.01}}, "run_times": ["r²SCAN+rVV10 relaxation, perturbation theory with a field and Allen–Feldman sums in our DFT code (100 atoms): 612 s on 16 vCPUs (AMD EPYC)."]}